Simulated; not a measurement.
{"title": "B in place of Si, by its depth in H-covered 4H-SiC(0001)", "sort": "surface segregation", "process": "epitaxy on 4H-SiC from the vapour, or its doping, pretreatment or contamination", "equation": "B (deep) + Si (shallow) → B (shallow) + Si (deep)", "surface": "H-covered 4H-SiC(0001): the face that ends in Si. Each dangling bond bears H.", "series": [{"series": "surface segregation, as the dopant changes (its sublattice: Si sites; crystal: 4H-SiC; face: (0001); cover: H)", "what_changes": "the dopant", "here": "B"}, {"series": "surface segregation, as its sublattice changes (dopant: B; crystal: 4H-SiC; face: (0001); cover: H)", "what_changes": "its sublattice", "here": "Si sites"}, {"series": "surface segregation, as the face changes (dopant: B; its sublattice: Si sites; crystal: 4H-SiC; cover: H)", "what_changes": "the face", "here": "(0001)"}], "method": {"slab": "The slab has 10 atomic layers, and was built at the bulk's r²SCAN+rVV10 lattice constants. Its lowest two layers are held, as is the underside's ending of H. The top's reconstruction and cover were chosen, and weren't tested against others. The dopant was relaxed from the lattice's sites. No other form, such as an interstitial, was searched for. For this record DFT relaxed all but the 36 held atoms of the slab's 144 (BSi₅₉C₆₀H₂₄), in a periodic cell of 10.65 by 10.65 Å at 120° (0.98 nm²) that is 25 Å high.", "dft": "Plane-wave PAW DFT in our DFT code, with a cutoff of 510 eV (around which the plane waves fade out), a 2×2 mesh of k-points shifted from Γ by 0.5 and 0.5 of a step, Gaussian smearing of 0.02 eV and a dipole correction. Each gas is one molecule in a box, at the same cutoff. Structures were converged on r²SCAN+rVV10's own forces, to 0.03 eV/Å unless a doubt says otherwise, by our optimiser, in which a learned potential only chooses the next point. Each energy is then a single point with a search for lower electronic states, magnetic ones included. The values in HSE06-D3(BJ), rev-vdW-DF2, RPBE and ωB97M-V are such single points on r²SCAN+rVV10's structures, and not those methods' own minima or saddles. RPBE has no dispersion term, so can put a state that dispersion binds, as it does a large adsorbed molecule, far too high.", "search": "Each slab was relaxed by DFT from the built lattice, with no search for rebuilt forms, so a lower form may exist."}, "known_errors": ["This sort of step missed our check against measurements. Against 6 measured segregation enthalpies on Si(001) and Ge(001), r²SCAN+rVV10 was off by 0.29 eV on average (53% of their mean size), and too low in 4. On the same structures the error was 0.30 eV (53%) in HSE06-D3(BJ), 0.26 eV (47%) in rev-vdW-DF2, 0.28 eV (51%) in RPBE. Of 9 differences over 0.3 eV between those cases, r²SCAN+rVV10 had the right sign in 8, and was off by 0.39 eV (72%) on average. The references are all one laboratory's, from growth that may not have reached equilibrium, and no compound was checked.", "On our structures, mostly of non-metals, VASP's single points repeated 133 of r²SCAN+rVV10's barriers to 0.008 eV on average (1% of their mean size), and 159 reaction energies to 0.012 eV (1%). A finer k-mesh moved such values by under 0.01 eV on average (under 1%), and by 0.17 eV at most.", "Segregation energies can depend more on the k-mesh than that average, where the dopant gives a carrier. A dopant can also give its carrier to the surface's own states, and its energy then needn't have levelled off by the deep reference's layer.", "Energies are electronic ones, extrapolated to no smearing, with no zero-point, thermal or entropy terms and no spin–orbit coupling. They hold for this slab and coverage, and the slab's size wasn't varied for this case."], "values": [{"quantity": "segregation energy to the top atomic layer", "definition": "The neutral slab's energy with the B atom there, less that with it in the fifth atomic layer, so it's negative where the shallower site is favoured. There is one B atom to 98 Å² of the face, so neither state is the dilute bulk's. The polytype's hexagonal and cubic sites alternate with depth, so a value may include their difference. In a covered site the B atom starts bonded to that site's H.", "eV": {"r²SCAN+rVV10": -0.17, "HSE06-D3(BJ)": -0.26, "rev-vdW-DF2": -0.15, "RPBE": -0.19}, "agreement": "The slab's 3 methods with dispersion agree on the sign, and span 0.11 eV, or 65% of r²SCAN+rVV10's value. RPBE, without dispersion, has the same sign as r²SCAN+rVV10."}, {"quantity": "segregation energy to the third atomic layer", "definition": "As for the value before, at this site.", "eV": {"r²SCAN+rVV10": 0.05, "HSE06-D3(BJ)": 0.03, "rev-vdW-DF2": 0.04, "RPBE": 0.04}, "agreement": "The slab's 3 methods with dispersion agree on the sign, and span 0.02 eV. RPBE, without dispersion, has the same sign as r²SCAN+rVV10."}, {"quantity": "segregation energy to the top atomic layer, with that site's H gone to the gas as ½ H₂", "definition": "The energy of the slab with a bare B atom in its top layer and of half a H₂ molecule, less that of the wholly covered slab with the B atom in the fifth atomic layer.", "eV": {"r²SCAN+rVV10": -1.57, "HSE06-D3(BJ)": -2.09, "rev-vdW-DF2": -1.38, "RPBE": -1.57}, "agreement": "The slab's 3 methods with dispersion agree on the sign, and span 0.71 eV, or 45% of r²SCAN+rVV10's value. RPBE, without dispersion, has the same sign as r²SCAN+rVV10."}], "notes": ["In HSE06-D3(BJ) the total moment of 3 of the states doesn't fit the number of electrons, since levels are partly filled over the k-points. A state with a gap may lie lower in that method."], "states": {"about": "All of these are r²SCAN+rVV10's, unless a key names another method. An atom's number is its place in the cell, and a bonded neighbour is any atom within about 1.3 times the sum of the covalent radii, which at a saddle can be a mere contact. A slab's gap and edges are those of the whole thin slab at its k-points, surface states and underside included, so they aren't the material's own. Those points omit Γ, so they can overstate even the slab's gap, and serve only to compare states. Where a molecule has no bound empty level, its LUMO is a state of its box. The dipole is the whole cell's, and is positive where its positive end is on top.", "each": [{"state": "B in the top atomic layer", "formula": "BSi₅₉C₆₀H₂₄", "forms_relaxed_by_dft": 1, "bonded_neighbours_Å": {"B5": "H143 1.22, C19 1.72, C18 1.72, C15 1.82"}, "bader_charges_e": {"B5": 1.79}, "gap_eV": {"r²SCAN+rVV10": 0.0, "HSE06-D3(BJ)": 0.0}, "dipole_e_Å": -1.21, "positions_Å": "B5 1.80 3.11 17.66; C15 0.93 1.60 17.14; C18 3.43 3.07 17.13; C19 0.94 4.50 17.13; H143 1.77 3.07 18.88"}, {"state": "B in the third atomic layer", "formula": "BSi₅₉C₆₀H₂₄", "forms_relaxed_by_dft": 1, "bonded_neighbours_Å": {"B27": "C15 1.69, C41 1.74, C39 1.74, C37 1.83"}, "bader_charges_e": {"B27": 1.77}, "gap_eV": {"r²SCAN+rVV10": 0.0, "HSE06-D3(BJ)": 0.0}, "dipole_e_Å": -1.12, "positions_Å": "C15 0.89 1.54 16.95; B27 0.91 1.58 15.26; C37 0.05 0.09 14.65; C39 2.55 1.54 14.66; C41 0.06 2.97 14.66"}, {"state": "B in the fifth atomic layer", "formula": "BSi₅₉C₆₀H₂₄", "forms_relaxed_by_dft": 1, "bonded_neighbours_Å": {"B51": "C39 1.74, C63 1.75, C61 1.75, C66 1.81"}, "bader_charges_e": {"B51": 1.73}, "gap_eV": {"r²SCAN+rVV10": 0.0, "HSE06-D3(BJ)": 0.0}, "dipole_e_Å": -1.08, "positions_Å": "C39 2.66 1.53 14.49; B51 2.65 1.51 12.74; C61 3.49 0.10 12.14; C63 1.00 1.54 12.14; C66 3.50 2.98 12.13"}, {"state": "B in the top atomic layer, without that site's H", "formula": "BSi₅₉C₆₀H₂₃", "forms_relaxed_by_dft": 1, "bonded_neighbours_Å": {"B5": "C15 1.63, C19 1.63, C18 1.63"}, "bader_charges_e": {"B5": 1.92}, "gap_eV": {"r²SCAN+rVV10": 2.81, "HSE06-D3(BJ)": 3.42}, "band_edges_from_the_vacuum_eV": {"r²SCAN+rVV10": {"highest_filled": -6.19, "lowest_empty": -3.38}, "HSE06-D3(BJ)": {"highest_filled": -6.55, "lowest_empty": -3.14}}, "dipole_e_Å": -1.05, "positions_Å": "B5 1.77 3.07 17.31; C15 0.96 1.67 17.16; C18 3.40 3.07 17.16; C19 0.96 4.48 17.16"}, {"state": "H₂ in the gas", "formula": "H₂", "bonded_neighbours_Å": {"H1": "H2 0.74"}, "bader_charges_e": {"H1": 0.0}, "homo_lumo_gap_eV": {"r²SCAN+rVV10": 10.91, "HSE06-D3(BJ)": 11.48}}]}, "run_times": ["r²SCAN+rVV10 relaxation in our DFT code, with the learned potential PET-MAD choosing the steps, 4 runs (143 to 144 atoms): 90 to 178 s each on 16 vCPUs (AMD EPYC).", "r²SCAN+rVV10 single point in our DFT code, with a search for lower electronic states, 4 runs (143 to 144 atoms): 96 to 136 s each on 16 vCPUs (AMD EPYC, Intel Xeon).", "r²SCAN+rVV10 relaxation of a molecule in our DFT code, with the learned potential PET-MAD choosing the steps (2 atoms): 15 s on 8 vCPUs (AMD EPYC).", "r²SCAN+rVV10 single point of a molecule in our DFT code, with a search for lower electronic states (2 atoms): 18 s on 8 vCPUs (AMD EPYC).", "rev-vdW-DF2 single point in our DFT code, with a search for lower electronic states, 4 runs (143 to 144 atoms): 50 to 97 s each on 16 vCPUs (AMD EPYC).", "RPBE single point in our DFT code, with a search for lower electronic states, 4 runs (143 to 144 atoms): 38 to 69 s each on 16 vCPUs (AMD EPYC).", "HSE06-D3(BJ) single point in our DFT code, with a search for lower electronic states, 4 runs (143 to 144 atoms): 14 to 17 s each on one H200.", "ωB97M-V single point in our DFT code, with a search for lower electronic states (143 atoms): 37 s on one H200.", "rev-vdW-DF2 single point of a molecule in our DFT code, with a search for lower electronic states (2 atoms): 9 s on 8 vCPUs (AMD EPYC).", "RPBE single point of a molecule in our DFT code, with a search for lower electronic states (2 atoms): 6 s on 8 vCPUs (AMD EPYC).", "HSE06-D3(BJ) single point of a molecule in our DFT code, with a search for lower electronic states (2 atoms): 9 s on 8 vCPUs (AMD EPYC).", "ωB97M-V single point of a molecule in our DFT code, with a search for lower electronic states (2 atoms): 22 s on 8 vCPUs (AMD EPYC)."]}